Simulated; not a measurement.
{"defect": "a dangling bond on Si, backed by three N", "passivant": "O", "place": "1.0 Å into the amorphous Si₃N₄ from interface 2, the N face, (000-1), of GaN under Si₃N₄", "stack": "Si₃N₄ on the polar faces of GaN", "series": ["one dangling bond's passivants (at H168, a dangling bond on Si, backed by three N) in a stack of Si₃N₄ on the polar faces of GaN, by the passivant", "O on the dangling bonds in a stack of Si₃N₄ on the polar faces of GaN", "O, at the dangling bond that H168 leaves in a stack of Si₃N₄ on the polar faces of Al₀.₂₅Ga₀.₇₅N, and in stacks of the same bonding, by the channel's share of Al"], "model": "The clean cell has 292 atoms and is 11.5 × 11.5 Å in the plane. It repeats 12 Å of GaN and 11 Å of amorphous Si₃N₄, with no vacuum. In the plane the GaN has r²SCAN's lattice constant (a = 3.184 Å). The film is one small network of about 3.0 g/cm³, which stands in for the glass. 10% of its atoms are H, which its band edges and permittivity leave out. Interface 1 has 13 Ga–N bonds to the film. Interface 2 has seven N–Si bonds to the film, with three threefold N atoms left unbonded to it. Both faces' bonding was chosen by counting electrons, to fill every bond and to offset the crystal's polarisation. In r²SCAN the highest filled level, which lies mostly on N in the film, is 0.4 eV over the channel's valence edge. The cell has one twofold N atom, five fourfold N atoms and one fivefold Si atom. The cell is one of 48 networks that were annealed by switching bonds under a model of springs, with 21 H atoms on chosen sorts of site. The learned potential PET-MAD relaxed the lowest, and r²SCAN chose among eight for a low energy, a clean gap, a small field in the channel and a usual density. The cell was aged until 47 anneals and pushes with PET-MAD proposed nothing that r²SCAN put 0.01 eV lower. r²SCAN then relaxed its atoms and its period. A real interface has many local structures, and this is only one.", "method": "Plane-wave PAW DFT in our DFT code, with waves that fade out about a cutoff of 510 eV and end at 561, the one k-point (¼, ¼, ¼) and 0.01 eV of Gaussian smearing. The meta-GGA r²SCAN and the screened hybrid HSE06 each relaxed all the atoms, at a fixed lattice. The learned potential PET-MAD, which knows no charge, relaxed 12 starts of the bare defect and 82 with the passivant, and proposed their forms. Rough neutral single points, and then the relaxed states' orbitals, suggested which charges could be stable with the Fermi level between about 0.0 and 4.8 eV on HSE06's scale below. No charge past ±4 was tried, nor past ±2 in a cell that differs from the clean one only by an O atom or an added H. r²SCAN relaxed the likeliest forms, and any that were built by rule, with the charge +1, 0 or −1 when bare and +2, +1, 0 or −1 with the passivant. In each charge that the passivated one held, it also relaxed any new form among the lowest two that another learned potential found from those forms and 32 or more distortions. For the passivated defect that search had two rounds, whose starts and forms are counted together, repeats included. The second had more and other distortions, and handed up to twice as many forms to r²SCAN. HSE06 relaxed the lowest of them, and further starts. Each charge's lowest state was then solved again with a free spin and a search for lower electronic states. A charge counts only if it stays at the defect, and its periodic images are removed by this study's own solution of Komsa and Pasquarello's model for layered dielectrics. The single points are only of the charges that HSE06 holds. So small a cell can't show a shallow level. A layer's band edges are calculated apart, in the same functional on a k-mesh, and lined up by the potential at its inner atoms. They are the bulk material's, and lack a thin layer's confinement, though a monolayer's are those of the lone sheet. A crystal's have r²SCAN's shift from spin–orbit coupling, which nothing else has, and a glass's lie in the tails of its bands. No energy has vibrations or temperature.", "known_errors": "Against 10 measured activation energies of H₂'s reaction with dangling bonds and of the H's loss, with zero-point terms, HSE06 was 0.35 eV off on average (16% of their size). That missed our marks, but beat predicting no change between like cases. The others' mean misses were: HISS 0.36 eV (17%), r²SCAN 0.39 eV (18%). At the Si and Ge of a channel, its barriers counted from H₂ in the gas were on average 0.33 eV too low (21%), and its energies to free an H atom 0.48 eV too high (18%). Some of the measured barriers count from H₂ dissolved in the oxide, which could move that first error by 0.1 eV (6%) either way. Those are all in Si, SiGe, SiC or SiO₂, and no other material's, passivant's or step's energy was checked. r²SCAN's anharmonic X–H stretches were on average 2.6% from 12 measured ones, some of them on free surfaces. That failed our check, as it did no better between like cases than predicting no change. Against 10 measured levels of dangling bonds at Si and SiC under SiO₂, HSE06 was 0.58 eV off on average (28% of the gap). That failed our check, as it did no better between like cases than predicting no change. On Si its +1/0 levels were on average 0.31 eV too low (28%), and its 0/−1 levels 0.13 eV too high (12%). On SiC those of a C adatom over a second-layer C, which may not be the measured centre, were 2.01 eV too high (62%). On the hollow site, which was tried afterwards, its +1/0 level was 0.43 eV too low (13%), and its 0/−1 level 0.92 eV too high (28%). Against 46 measured levels of main-group defects in bulk crystals, placed in the middle of such stacks' channels, HSE06 gave a value for 43, and was 0.13 eV off on average (7% of the gap). That missed our marks, but beat predicting no change between like cases. Against 24 measured levels of transition metals placed likewise, HSE06 was 0.18 eV off on average (13% of the gap). That passed our check. Against 9 measured levels in insulators, which are less surely assigned, HSE06 gave a value for 7, and was 0.54 eV off on average (8% of the insulator's calculated gap), mostly too low. That missed our marks, but beat predicting no change between like cases. Against 36 measured valence offsets at insulators, HSE06 was 0.73 eV off on average (36% of their size), mostly too low. That missed our marks, but beat predicting no change between like cases. HSE06's isotropic hyperfine couplings were a median of 22% from 9 measured ones. That missed our marks, but beat predicting no change between like cases. This stack's HSE06 barrier for holes from amorphous Si₃N₄ into GaN, at its (0001) face, is 0.10 eV (23%) over the median of 4 laboratories' measurements, which span 1.6 eV. This stack's HSE06 barrier for holes from GaN into amorphous Si₃N₄, at its (000-1) face, is 0.51 eV (11% of the latter layer's calculated gap) under the median of 2 laboratories' measurements. At the nitride's K centre (a dangling bond on Si with three N behind it), HSE06 had the neutral's spin on that Si, as measured, at 6 of 6 sites, and the measured negative U at 2 of 6 sites (with no value at 1). The mean of its two levels was 1.22 eV too low (27% of the gap). This is no independent check. A 4×4 k-mesh moved r²SCAN's formation energies of seven defects by up to 0.03 eV (about 1%) in a stack on Si that is 12 Å wide, and a Si vacancy's by 0.18 eV (about 5%) in one of 11 Å. The search for forms had one round unless the method says two, and it can miss a lower one, above all in a glass. After one round, a harder search put some charge over 0.1 eV lower in r²SCAN in 18 of 70 random defects, by 0.55 eV on average (19% of those formation energies) and up to 1.3. After two, a third round did so in 8 of 50 others, by 0.47 eV on average (23% of those formation energies) and up to 1.0. A state with fewer than two unpaired electrons had our DFT code's light search for lower electronic states, and its standard one lowered none of 180 such states. In 139 defects, VASP's r²SCAN levels on the same structures differed by 0.02 eV on average (0.8% of the first layer's HSE06 gap). In 73 cases drawn at random, a wider search from another seed found a passivated form over 0.1 eV lower in r²SCAN for 21, by up to 3.44 eV (74% of its binding energy). In 69 cases, VASP's r²SCAN binding energy on the same structures differed by 0.03 eV on average (0.5%).", "notes": ["The stack was built round an H atom at this site, so a larger passivant may have less room than one that was there as the insulator grew.", "In each charge the search preferred forms in which the passivant stays as a cap on that atom. One with other bonds can be lower.", "In HSE06 the passivant isn't only a cap, as it also bonds to other atoms: in charge +1 and −1, Si227; in charge 0, Ga23. Such a charge's energies aren't those of one bond.", "In HSE06 the valence band of amorphous Si₃N₄ reaches into the gap of GaN, to 0.31 eV, so a level or a Fermi level under that lies in that band.", "Bare: The defect may have further levels in its own layer's wider gap, since a charge whose orbital lies in the bands of GaN can't be kept on it here.", "Bare: At a level outside the gap of GaN, one of the two charges would in time give its carrier to those bands. It stays at the defect here, since this thin cell's gap is wider or its own atoms hold it.", "With the passivant: In charge 0 the atoms ended in different forms in HSE06 and r²SCAN, so part of their difference is one of structure.", "With the passivant: In HSE06's charge +1 the defect's rebonding has left Si222 short of a bond, about 4 Å away and 3.1 Å into the amorphous Si₃N₄ from interface 2, the N face, (000-1), of GaN under Si₃N₄. A carrier on such an atom counts as staying at the defect, but the place given and the model of the images don't follow it there. ", "With the passivant: The defect may have further levels in its own layer's wider gap, since a charge whose orbital lies in the bands of GaN can't be kept on it here."], "conventions": "Edges, levels and orbitals count from each functional's own valence edge of GaN, where that layer comes nearest to the bare defect. A built-in field makes that edge vary with depth, which moves any energy that changes the charge. A binding energy is what it takes to remove the passivant, and a reaction energy is negative where passivation gives energy off. An energy at an edge or at mid-gap has the Fermi level there in GaN, and each defect in its lowest held charge. Atoms keep their numbers in the clean stack, added ones follow those, and z runs across the layers. Each near atom is at its periodic image nearest the defect, so a bond may cross the cell's edge. An IAO charge is an atom's charge in our DFT code's intrinsic atomic orbitals.", "band_edges_eV": {"HSE06": {"GaN": {"valence": 0.0, "conduction": 3.21}, "amorphous Si₃N₄": {"valence": 0.31, "conduction": 4.76}}, "HISS": {"GaN": {"valence": 0.0, "conduction": 4.06}, "amorphous Si₃N₄": {"valence": 0.24, "conduction": 5.52}}, "TASK": {"GaN": {"valence": 0.0, "conduction": 3.11}, "amorphous Si₃N₄": {"valence": 0.4, "conduction": 4.91}}, "r²SCAN": {"GaN": {"valence": 0.0, "conduction": 2.36}, "amorphous Si₃N₄": {"valence": 0.4, "conduction": 3.95}}, "G₀W₀ from HSE06, in the bulk crystal, on HSE06's scale, with no like correction to the defect's levels": {"known_error": "G₀W₀'s edges aren't shown to be better than the hybrids'. It has no vertex terms or vibrations, its gap of Si is 1.41 eV, or 26% over the 1.12 measured at room temperature, and a start from r²SCAN made seven crystals' gaps 6 to 15% narrower.", "GaN": {"valence": -0.8, "conduction": 3.11}}}, "binding_energy_eV": {"against a free O atom": {"with both in charge +1": {"HSE06": 5.16, "HISS": 5.36, "r²SCAN": 5.35}, "with both in charge 0": {"HSE06": 5.24, "HISS": 5.3, "r²SCAN": 5.57}, "with both in charge −1": {"HSE06": 7.81, "HISS": 8.02, "r²SCAN": 8.12}, "at the valence edge": {"HSE06": 5.16, "HISS": 5.36, "r²SCAN": 5.35}, "at mid-gap": {"HSE06": 5.16, "HISS": 5.36, "r²SCAN": 5.4}, "at the conduction edge": {"HSE06": 7.78, "HISS": 8.02, "r²SCAN": 7.76}}}, "reaction_energy_at_mid-gap_eV": {"exchanging atoms with O₂ molecules": {"HSE06": -2.45, "HISS": -2.83, "r²SCAN": -2.57}, "from H₂O, giving off H₂": {"HSE06": 0.17, "HISS": -0.07, "r²SCAN": -0.09}}, "effect on the gap of GaN": {"bare, it has a deep level in the gap; with the passivant, it has a deep level in the gap": ["HSE06", "HISS", "TASK"], "bare, it has the charge +1 across the gap, as a fixed charge or an ionised donor; with the passivant, it has a deep level in the gap": ["r²SCAN"]}, "lowest_held_charges_as_the_Fermi_level_rises_through_that_gap": {"bare": {"HSE06": ["+1", "0"], "HISS": ["+1", "0", "−1"], "TASK": ["+1", "0", "−1"], "r²SCAN": ["+1"]}, "passivated": {"HSE06": ["+1", "−1"], "HISS": ["+1", "−1"], "TASK": ["+1", "−1"], "r²SCAN": ["+1", "−1"]}}, "charge_transition_levels_eV": {"bare": {"+1/0": {"HSE06": 3.06, "HISS": 3.36, "TASK": 2.65, "r²SCAN": 2.37}, "0/−1": {"HSE06": 3.23, "HISS": 3.79, "TASK": 3.09, "r²SCAN": 2.71}}, "passivated": {"+1/0, which are never the lowest together in HSE06": {"HSE06": 2.98, "HISS": 3.42, "TASK": 2.15, "r²SCAN": 2.15}, "+1/−1": {"HSE06": 1.82, "HISS": 2.24, "TASK": 1.13, "r²SCAN": 1.16}, "0/−1, which are never the lowest together in HSE06": {"HSE06": 0.67, "HISS": 1.07, "TASK": 0.11, "r²SCAN": 0.17}}}, "agreement_of_the_functionals": {"spread_of_the_binding_energy_at_mid-gap": "0.24 eV, or 5% of HSE06's binding energy", "all_give_the_reaction_with_the_elements_one_sign": true}, "bare_at_mid-gap_in_HSE06": [{"charge": "+1", "net_spin_moment_mu_B": 0, "atoms": [{"atom": "Si167", "bonds_angstrom": {"N259": 1.722, "N248": 1.754, "N8": 1.776, "N7": 1.936}, "bond_angles_degrees": [93.6, 105.9, 110.9, 113.9, 115.3, 115.9], "iao_charge": 1.46, "iao_charge_in_the_clean_stack": 1.28}], "new_bonds_angstrom": {"N7–Si167": 1.94}, "largest_move_of_a_host_atom_angstrom": {"within 5 Å": 1.27, "beyond": 0.14}, "included_correction_for_periodic_images_eV": 0.1}], "passivated_in_HSE06": [{"charge": "+1", "net_spin_moment_mu_B": 0, "atoms": [{"atom": "O293", "bonds_angstrom": {"Si227": 1.687, "Si167": 1.697}, "bond_angles_degrees": [113.7], "iao_charge": -0.89}, {"atom": "Si167", "bonds_angstrom": {"O293": 1.697, "N259": 1.738, "N8": 1.746, "N248": 1.817}, "bond_angles_degrees": [102.2, 107.7, 109.3, 109.5, 113.8, 113.9], "iao_charge": 1.55, "iao_charge_in_the_clean_stack": 1.28}, {"atom": "Si222", "bonds_angstrom": {"N268": 1.703, "N263": 1.744, "N237": 1.77, "N256": 1.79}, "bond_angles_degrees": [87.4, 90.5, 100.2, 106.9, 119.0, 150.0], "iao_charge": 1.46, "iao_charge_in_the_clean_stack": 1.43}, {"atom": "N271", "bonds_angstrom": {"N239": 1.462, "Si212": 1.754, "Si227": 1.782}, "bond_angles_degrees": [113.9, 118.7, 124.0], "iao_charge": -0.71, "iao_charge_in_the_clean_stack": -1.05}, {"atom": "Si227", "bonds_angstrom": {"O293": 1.687, "N273": 1.737, "N271": 1.782, "N288": 1.824}, "bond_angles_degrees": [96.1, 101.4, 103.7, 115.2, 115.8, 124.9], "iao_charge": 1.55, "iao_charge_in_the_clean_stack": 1.44}, {"atom": "N239", "bonds_angstrom": {"N271": 1.462, "Si213": 1.751, "Si234": 1.781}, "bond_angles_degrees": [102.9, 119.6, 126.0], "iao_charge": -0.7, "iao_charge_in_the_clean_stack": -1.1}], "new_bonds_angstrom": {"Si167–O293": 1.7, "Si227–O293": 1.69, "N239–N271": 1.46}, "broken_bonds_angstrom": {"Si222–N271": 3.41, "Si227–N239": 2.73}, "largest_move_of_a_host_atom_angstrom": {"within 5 Å": 1.26, "beyond": 0.21}, "included_correction_for_periodic_images_eV": 0.1, "near_atoms_angstrom": {"Si167": [0.24, -0.71, -0.08], "O293": [-0.45, 0.66, -0.82], "N8": [0.34, -0.59, 1.66], "N259": [-0.9, -1.96, -0.46], "N248": [1.87, -1.15, -0.75], "Si227": [-1.03, 0.37, -2.37], "H163": [-0.49, 2.42, 0.87], "Ga23": [-1.04, 0.61, 2.41], "N273": [0.08, -0.92, -2.74], "N11": [-0.51, 2.42, 1.89], "Si195": [-0.43, -2.38, -2.05], "Ga26": [2.07, -0.09, 2.43], "H174": [2.5, 1.87, 0.91], "N5": [-2.73, 0.1, 1.88], "Si189": [1.71, -1.57, -2.46], "Ga20": [-0.08, -2.46, 2.36], "Si219": [3.48, -1.08, -0.07], "Si188": [-2.1, -3.08, 0.14], "N288": [-2.84, 0.27, -2.54], "N271": [-0.63, 1.62, -3.58], "Si212": [0.92, 2.44, -3.46], "N263": [0.13, 4.9, -0.53], "N237": [0.95, 4.05, -2.66], "N256": [-2.2, 4.44, -1.33], "Si222": [-0.61, 4.69, -2.1], "N239": [-1.42, 1.53, -4.81], "Si234": [-1.93, 0.03, -5.61], "N268": [-0.5, -5.4, -3.04], "Si213": [-1.04, 2.59, -6.15]}}, {"charge": "0", "net_spin_moment_mu_B": 1, "atoms": [{"atom": "O293", "bonds_angstrom": {"Si167": 1.594, "Ga23": 2.031}, "bond_angles_degrees": [92.2], "iao_charge": -0.94}, {"atom": "Si167", "bonds_angstrom": {"O293": 1.594, "N259": 1.766, "N8": 1.774, "N248": 1.812}, "bond_angles_degrees": [95.9, 108.6, 109.2, 110.1, 110.4, 121.5], "iao_charge": 1.54, "iao_charge_in_the_clean_stack": 1.28}, {"atom": "N5", "bonds_angstrom": {"Ga23": 1.917, "Ga21": 1.918, "Ga18": 1.923}, "bond_angles_degrees": [113.8, 118.9, 121.3], "iao_charge": -0.59, "iao_charge_in_the_clean_stack": -0.92}, {"atom": "Ga23", "bonds_angstrom": {"N11": 1.915, "N5": 1.917, "N8": 1.966, "O293": 2.031}, "bond_angles_degrees": [77.5, 84.2, 107.6, 114.9, 118.5, 126.5], "iao_charge": 0.94, "iao_charge_in_the_clean_stack": 0.87}, {"atom": "N38", "bonds_angstrom": {"Ga53": 1.931, "Ga50": 1.932, "Ga56": 1.933}, "bond_angles_degrees": [106.9, 107.0, 107.9], "iao_charge": -0.85, "iao_charge_in_the_clean_stack": -0.87}], "new_bonds_angstrom": {"Ga23–O293": 2.03, "Si167–O293": 1.59}, "broken_bonds_angstrom": {"Ga23–N38": 2.36}, "largest_move_of_a_host_atom_angstrom": {"within 5 Å": 0.53, "beyond": 0.05}, "hirshfeld_spins": {"N5": 0.74}, "hyperfine_couplings_MHz": [{"atom": "N5", "isotope": "N-14", "isotropic": 33.1, "principal_values": [-6.2, -6.1, 111.7]}, {"atom": "Ga18", "isotope": "Ga-69", "isotropic": -106.6, "principal_values": [-109.4, -107.1, -103.2]}, {"atom": "Ga21", "isotope": "Ga-69", "isotropic": -103.4, "principal_values": [-106.3, -103.7, -100.0]}, {"atom": "N38", "isotope": "N-14", "isotropic": 14.8, "principal_values": [10.6, 10.7, 23.2]}], "localised_orbitals": [{"eV": 1.97, "spin": "down", "filling": 0.0, "share_on_the_near_atoms": 0.71, "largest_shares": {"N5": 0.68}}], "included_correction_for_periodic_images_eV": 0.0}, {"charge": "−1", "net_spin_moment_mu_B": 0, "atoms": [{"atom": "O293", "bonds_angstrom": {"Si167": 1.653, "Si227": 1.698}, "bond_angles_degrees": [117.7], "iao_charge": -0.9}, {"atom": "Si167", "bonds_angstrom": {"O293": 1.653, "N259": 1.75, "N8": 1.755, "N248": 1.818}, "bond_angles_degrees": [102.4, 107.8, 108.6, 110.3, 111.2, 116.3], "iao_charge": 1.55, "iao_charge_in_the_clean_stack": 1.28}, {"atom": "Si227", "bonds_angstrom": {"O293": 1.698, "N271": 1.807, "N273": 1.822, "N288": 1.846}, "bond_angles_degrees": [93.3, 98.9, 111.4, 112.7, 115.7, 122.5], "iao_charge": 1.53, "iao_charge_in_the_clean_stack": 1.44}, {"atom": "N239", "bonds_angstrom": {"Si234": 1.644, "Si213": 1.663}, "bond_angles_degrees": [106.4], "iao_charge": -1.16, "iao_charge_in_the_clean_stack": -1.1}], "new_bonds_angstrom": {"Si167–O293": 1.65, "Si227–O293": 1.7}, "broken_bonds_angstrom": {"Si227–N239": 2.83}, "largest_move_of_a_host_atom_angstrom": {"within 5 Å": 0.94, "beyond": 0.15}, "included_correction_for_periodic_images_eV": 0.05}], "higher_forms_with_the_passivant": {"charge +1": {"r²SCAN": [{"eV_higher": 1.13, "net_spin_moment_mu_B": 0, "new_bonds_angstrom": {"Si167–O293": 1.64, "Si223–N250": 2.14, "Si227–O293": 1.76, "N273–N283": 1.52}, "broken_bonds_angstrom": {"Si189–N273": 3.35, "Si227–N239": 2.24}}, {"eV_higher": 1.19, "net_spin_moment_mu_B": 0, "new_bonds_angstrom": {"Si167–O293": 1.67, "N273–O293": 1.52}, "broken_bonds_angstrom": {"Si189–N273": 3.22}}]}, "charge 0": {"HSE06": [{"eV_higher": 0.08, "net_spin_moment_mu_B": 1, "new_bonds_angstrom": {"Si167–O293": 1.61}}], "r²SCAN": [{"eV_higher": 0.95, "net_spin_moment_mu_B": 1, "new_bonds_angstrom": {"Si167–O293": 1.65, "Si223–N250": 2.18, "Si227–O293": 1.71, "N273–N283": 1.53}, "broken_bonds_angstrom": {"Si189–N273": 3.62, "Si227–N239": 2.46}}, {"eV_higher": 1.11, "net_spin_moment_mu_B": 1, "new_bonds_angstrom": {"Si167–O293": 1.67, "N273–O293": 1.52}, "broken_bonds_angstrom": {"Si189–N273": 3.39}}]}, "charge −1": {"r²SCAN": [{"eV_higher": 0.44, "net_spin_moment_mu_B": 0, "new_bonds_angstrom": {"Si167–O293": 1.67, "Si227–N252": 1.87, "Si227–O293": 1.64}, "broken_bonds_angstrom": {"Si227–N239": 3.28, "Si227–N288": 3.45}}, {"eV_higher": 0.6, "net_spin_moment_mu_B": 0, "new_bonds_angstrom": {"H163–O293": 1.0, "Si167–O293": 1.62}, "broken_bonds_angstrom": {"N11–H163": 1.77}}, {"eV_higher": 1.01, "net_spin_moment_mu_B": 0, "new_bonds_angstrom": {"H163–N263": 1.05, "Si167–O293": 1.65, "Si227–O293": 1.68}, "broken_bonds_angstrom": {"N11–H163": 2.15, "Si227–N239": 2.82}}]}}, "charges_tried_and_not_held_with_the_passivant": {"r²SCAN": {"+2": "a hole lay in the stack's own filled states, wholly or in part"}}, "run_times": ["r²SCAN relaxation in our DFT code, 7 runs (291 to 292 atoms): 60 to 322 s each on 16 vCPUs (AMD EPYC).", "search of the defect's forms with the learned potential PET-MAD, 3 runs (291 to 292 atoms): 236 to 467 s each on 16 vCPUs (Intel Xeon).", "r²SCAN single point with a search for lower states in our DFT code, 4 runs (291 to 292 atoms): 124 to 329 s each on 16 vCPUs (AMD EPYC, Intel Xeon).", "r²SCAN rough single points on the proposed forms in our DFT code, 6 runs (291 to 292 atoms): 74 to 557 s each on 16 vCPUs (AMD EPYC, Intel Xeon 6975P-C, Intel Xeon Platinum 8259CL).", "HSE06 relaxation in our DFT code (292 atoms): 520 s on 16 vCPUs (AMD EPYC).", "HSE06 single point with a search for lower states in our DFT code (292 atoms): 599 s on 32 vCPUs (AMD EPYC).", "HSE06 relaxation in our DFT code, 3 runs (291 atoms): 21 to 39 s each on one H200.", "HSE06 single point with a search for lower states in our DFT code, 3 runs (291 atoms): 36 to 51 s each on one H200.", "HISS single point with a search for lower states in our DFT code, 3 runs (291 atoms): 60 to 78 s each on one H200.", "HISS single point with a search for lower states in our DFT code (292 atoms): 620 s on 32 vCPUs (AMD EPYC).", "TASK single point with a search for lower states in our DFT code, 4 runs (291 to 292 atoms): 135 to 543 s each on 16 vCPUs (AMD EPYC, Intel Xeon).", "r²SCAN relaxation in our DFT code, 23 runs (292 atoms): 11 to 43 s each on one H100.", "relaxations with a learned potential, and not DFT, 6 runs (292 atoms): 7 to 16 s each on one shared H100.", "r²SCAN single point with a search for lower states in our DFT code, 4 runs (292 atoms): 13 to 18 s each on one H100.", "HSE06 relaxation in our DFT code, 4 runs (292 atoms): 19 to 34 s each on one H100.", "HSE06 single point with a search for lower states in our DFT code, 3 runs (292 atoms): 38 to 47 s each on one H100.", "HISS single point with a search for lower states in our DFT code, 3 runs (292 atoms): 54 to 62 s each on one H100.", "TASK single point with a search for lower states in our DFT code, 3 runs (292 atoms): 13 to 17 s each on one H100."]}